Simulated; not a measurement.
{"formula": "Sc3CoGe2", "space_group": "Pnma", "property": "Bader charges", "method": {"name": "r²SCAN, with Bader's analysis of the density", "program": "our DFT code", "known_error": "In our tests on over 100 crystals, our DFT code's and VASP's mean charges of an element differed by 0.01 e in the median, and by about 0.3 e at most, in perchlorates, where our DFT code's match a calculation with all the electrons."}, "notes": ["Sites are numbered by element in the order of the structure's list, and are given only where an element's atoms differ by 0.05 e or more.", "A Bader charge is not an oxidation state: in a salt it's usually smaller, and in an alloy it also counts how the atoms share the space.", "Our own script averages the atoms' charges, and gives any maximum of the density on a bond between two like atoms of a non-metal or metalloid to those atoms.", "Electrons between the atoms, as in an electride, count as an atom's unless the density has a maximum there.", "The remaining notes are on the crystal's structure and ground state.", "r²SCAN puts the magnetic metals Cr, Fe and Co too low in energy beside many of their compounds, so one that has been made can seem unstable, most of all where that element is among its competing phases.", "r²SCAN can give a metal moments that are too large, or that the real one lacks, and can choose the wrong order."], "caution": "The crystal's structure or ground state is in some doubt; see the notes after the results.", "structure": {"cell": {"a": 10.823, "b": 4.046, "c": 10.054}, "sites": [["Sc", "4c", 0.0511, 0.25, 0.1345], ["Sc", "4c", 0.231, 0.25, 0.8035], ["Sc", "4c", 0.3672, 0.25, 0.0653], ["Co", "4c", 0.1246, 0.25, 0.3816], ["Ge", "4c", 0.316, 0.25, 0.5043], ["Ge", "4c", 0.4935, 0.25, 0.8236]], "relaxed_in": "r²SCAN", "starting_structure": "a calculated one from the Alexandria database"}, "values": {"mean_charges_e": {"Sc": 1.49, "Co": -0.99, "Ge": -1.73}, "charges_of_unlike_sites_e": {"Sc1": 1.53, "Sc2": 1.47, "Sc3": 1.46, "Ge1": -1.9, "Ge2": -1.57}, "mean_basin_volumes_Å3": {"Sc": 12.1, "Co": 17.9, "Ge": 28.0}}, "ground_state": {"method": "r²SCAN", "program": "our DFT code", "energy_above_hull_meV_per_atom": 44, "magnetic_order": "ferrimagnetic", "kind_of_order_is_decided_in_this_method": false}, "notes_on_the_results": {"notes": ["The remaining notes are on the crystal's structure and ground state.", "The magnetic order is undecided, since the lowest states are too close to rank with confidence."]}, "run_times": {"this_property": ["Our DFT code, r²SCAN single point with Bader charges (24 atoms, 224 k-points, spin-polarised): 2.2 min on 16 vCPUs (AMD EPYC)."]}}